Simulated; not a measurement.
{"formula": "Li3Ce2ScSe6", "space_group": "C2/m", "property": "orbital make-up of the electronic states", "method": {"name": "r²SCAN, with Löwdin's projections of the states", "program": "our DFT code", "known_error": "In our tests on 61 crystals, our DFT code and VASP agreed within 0.05 eV on a centre and 1 point on a share nine times in ten, but another choice of orbitals often changes a share by 10 to 60% of itself, and typically moves a centre by 0.1 eV, or by 0.3 for an early metal's d and 0.7 for a metal's p."}, "notes": ["Our DFT code projects the states on free atoms' orbitals, made orthogonal by Löwdin's method, and our own script averages over energy, so counts and shares are approximate.", "A shell's centre is the mean energy of the middle 80% of its filled states, over all its element's atoms, and its marks are the means around their 10% and 90% points. Its count includes its share of the bonds, so a formally empty shell has one too.", "The shares of the highest filled and the lowest empty state are means over any states that are degenerate with them. Those within 0.3 eV can differ, since a flatter band nearby can outweigh that state.", "The rest of the states lies in shells that aren't named, such as most elements' outer s, or in no orbital, as between the atoms. Most metals' empty p shells aren't projected on, so their neighbours' counts and shares take in part of that weight.", "The d shells of Ce and Sc are wide enough to take in part of the neighbours' states, so their weight in the filled states can be too high.", "These states are calculated without spin–orbit coupling, which would split Ce 4f and Se 4p.", "The remaining notes are on the crystal's structure and ground state.", "r²SCAN leaves the 4f electron of trivalent Ce at the Fermi level, which can make an insulator a metal. A partly filled 4f shell has several states in r²SCAN, and a calculation can end in one that is up to 0.1 eV per atom above the lowest.", "Beside the open 4f shell of trivalent Ce, Eu or Yb, the gap in r²SCAN usually opens at the 4f levels, and was 4 to 8 times too narrow in our tests on five oxides.", "r²SCAN can choose the wrong magnetic order, or give one to a crystal that really has none."], "caution": "The crystal's structure or ground state is in some doubt; see the notes after the results.", "structure": {"cell": {"a": 7.147, "b": 12.445, "c": 6.873, "beta": 109.62}, "sites": [["Li", "2a", 0, 0, 0], ["Li", "4g", 0, 0.3495, 0], ["Ce", "4h", 0, 0.1682, 0.5], ["Sc", "2d", 0, 0.5, 0.5], ["Se", "4i", 0.267, 0, 0.7472], ["Se", "8j", 0.2374, 0.3449, 0.7525]], "relaxed_in": "r²SCAN", "starting_structure": "a calculated one from the Alexandria database"}, "values": {"filled_shells": {"Ce 5d": {"electrons_per_atom": 1.8, "centre_eV": null, "lower_mark_eV": null, "upper_mark_eV": -2.2}, "Ce 4f": {"electrons_per_atom": 1.2, "centre_eV": -0.25, "lower_mark_eV": -2.2, "upper_mark_eV": 0.0}, "Sc 3d": {"electrons_per_atom": 1.6, "centre_eV": null, "lower_mark_eV": null, "upper_mark_eV": -2.2}, "Se 4p": {"electrons_per_atom": 4.8, "centre_eV": -2.93, "lower_mark_eV": -4.2, "upper_mark_eV": -1.8}}, "shares_within_0.3_eV_of_the_valence_band_top_percent": {"Ce 4f": 99}, "shares_within_0.3_eV_of_the_conduction_band_bottom_percent": {"Ce 4f": 50, "Sc 3d": 23, "Ce 5d": 18, "Se 4p": 4, "the rest": 4}, "shares_of_the_highest_filled_state_percent": {"Ce 4f": 99}, "shares_of_the_lowest_empty_state_percent": {"Ce 5d": 44, "Sc 3d": 39, "Se 4p": 6, "Ce 4f": 3, "the rest": 8}}, "ground_state": {"method": "r²SCAN", "program": "our DFT code", "energy_above_hull_meV_per_atom": 18, "magnetic_order": "antiferromagnetic", "kind_of_order_is_decided_in_this_method": false}, "notes_on_the_results": {"notes": ["Part of Ce 5d lies far down, among the s bands, which pull its lower mark down to −12.0 eV, and can pull its centre too, which comes out at −4.07 eV, so neither is given as a value.", "Part of Sc 3d lies far down, among the s bands, which pull its lower mark down to −8.2 eV, and can pull its centre too, which comes out at −3.13 eV, so neither is given as a value.", "Energies are from the valence-band top, and states are counted down to −12 eV, or −17 for Ce 5d, Sc 3d and Se 4p. A shell may have gaps between its marks, so its centre is a mean and needn't be a level. Weight in a distant band can pull a mark far out, and the centre too.", "The remaining notes are on the crystal's structure and ground state.", "The magnetic order is undecided, since the lowest states are too close to rank with confidence.", "The gap depends on the order: in r²SCAN and on the same k-points, another state, with a net moment of 2.0 μB per formula unit, has a gap that is 0.10 eV narrower."]}, "run_times": {"this_property": ["Our DFT code, r²SCAN single point with density of states (12 atoms, 5×5×5 k-mesh, 900-point k-mesh for the density of states, spin-polarised): 4.9 min on 16 vCPUs (Intel Xeon)."]}}